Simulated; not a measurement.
{"formula": "Sc6PdSn2", "space_group": "P-62m", "property": "magnetic ordering temperature, exchange couplings and magnons", "method": {"name": "r²SCAN linear response, with a classical Monte Carlo", "program": "The DFT code and UppASD 6.0.2"}, "notes": ["The spins are turned slightly, with all the electrons free to relax, and the energy is mapped on E = −Σ J e·e over pairs of unit vectors, so a positive J favours parallel spins.", "The Curie–Weiss temperature is much rougher than an ordering temperature, and can have the wrong sign where couplings compete.", "A coupling's neighbours are the number of such pairs that an atom of its first site has, on average.", "An element's sites are numbered as they come in the structure.", "The values leave out spin–orbit coupling.", "The remaining notes are on the crystal's structure and ground state.", "r²SCAN can give a metal moments that are too large, or that the real one lacks, and can choose the wrong order."], "caution": "Some of these results are doubtful; see the notes after them.", "structure": {"cell": {"a": 8.015, "c": 3.667}, "sites": [["Sc", "3f", 0.3974, 0, 0], ["Sc", "3g", 0.7518, 0, 0.5], ["Pd", "1a", 0, 0, 0], ["Sn", "2d", "1/3", "2/3", 0.5]], "relaxed_in": "r²SCAN", "starting_structure": "a calculated one from the Alexandria database"}, "values": {"curie_temperature_K": 355, "mean_field_temperature_K": 459, "curie_weiss_temperature_K": 456, "model_keeps_the_order": true, "magnon_bandwidth_meV": 542, "spin_wave_stiffness_meV_Å2": 823, "exchange_stiffness_pJ_per_m": 6.4, "mean_spins_with_what_they_induce_μB": {"Sc1": 0.8, "Sc2": 0.53}, "chief_couplings": [{"pair": "Sc1–Sc2", "distance_Å": 3.34, "neighbours": 4, "J_meV": 12.3}, {"pair": "Sc1–Sc2", "distance_Å": 3.38, "neighbours": 2, "J_meV": 14.6}, {"pair": "Sc2–Sc2", "distance_Å": 3.45, "neighbours": 2, "J_meV": -0.03}, {"pair": "Sc2–Sc2", "distance_Å": 3.67, "neighbours": 2, "J_meV": 2.2}, {"pair": "Sc1–Sc1", "distance_Å": 3.67, "neighbours": 2, "J_meV": 10.6}, {"pair": "Sc1–Sc1", "distance_Å": 4.25, "neighbours": 4, "J_meV": 6.0}, {"pair": "Sc1–Sc1", "distance_Å": 5.52, "neighbours": 2, "J_meV": -5.2}, {"pair": "Sc1–Sc1", "distance_Å": 5.62, "neighbours": 8, "J_meV": 3.3}, {"pair": "Sc1–Sc1", "distance_Å": 7.33, "neighbours": 2, "J_meV": -1.6}]}, "ground_state": {"method": "r²SCAN", "program": "dft", "energy_above_hull_meV_per_atom": 31, "magnetic_order": "ferromagnetic"}, "notes_on_the_results": {"notes": ["In this calculation it is a metal. The moment on Sn (0.13 μB) counts as induced, and not as a spin. Induced moments are by Hirshfeld's partitioning.", "All of one atom's couplings add up to: Sc1 +140, Sc2 +89.9 meV. The model fades them out between 12 and 24 Å, and each sum is of the faded ones, though the chief couplings are given whole.", "In the model this order is stable against every small turn, so no spiral, canting or other order lies lower.", "Moments this small change their size as they turn, which the model leaves out, so the temperatures may be wrong by a factor of two or more.", "The magnons are from linear spin-wave theory without anisotropy. Their stiffness is the geometric mean of three principal values that run from 700 to 1100 meV Å². The higher magnons would be broadened by the electrons' spin flips. The model holds these small moments at a fixed size, so its magnons may be far off.", "The response is on a k-mesh of 504 points, with a smearing of 0.1 eV.", "A metal's distant couplings converge slowly. In our test on 142 metals of up to 16 atoms, by the force theorem, a k-mesh 1.5 times as fine, with the couplings faded out by 36 Å, changed the mean-field temperature by a median 1%. It changed those stiffnesses and magnon speeds that we would give as values by a median 3%, and one in ten by over 14%, and it reversed the order's stability against small turns in 9 of the metals."]}, "run_times": {"this_property": ["r²SCAN single point (9 atoms, 128 k-points, spin-polarised, light settings): 14 s on 4 vCPUs (AMD EPYC).", "r²SCAN single point with exchange couplings (9 atoms, 504 k-points, spin-polarised): 6.8 min on 16 vCPUs (Intel Xeon).", "UppASD, classical Heisenberg Monte Carlo temperature scan with the model's ground state and spin waves (6 spins and 5,079 couplings per cell, supercells of some thousands of spins): 5.7 min on 4 vCPUs (AMD EPYC).", "Together these used 2.2 vCPU-hours."]}}